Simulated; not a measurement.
{"material": "MoS₂ on BiI₃", "family": "stacked monolayers of unlike semiconductors", "design": {"first": "BiI3", "second": "MoS2"}, "what": "The band offsets of one monolayer on another. The barrier for an electron is the second sheet's conduction edge less the first's, and for a hole the first's valence edge less the second's. Where a sheet's two faces are of different elements, the one named last faces the other sheet. A polar sheet's free structure may be given either way up. No sheet's stability was tested. Structures are Cartesian, in Å.", "method": "Each free sheet is relaxed in r²SCAN+rVV10 within its structure type, after a rough relaxation in PBEsol. Its band edges against the vacuum are HSE06's, with r²SCAN's shift by spin–orbit coupling. A slightly strained common cell, relaxed in r²SCAN+rVV10, adds the dipole that joining makes. It stands for a twisted or incommensurate stack, on which the spacing and binding depend. The sheets' mixing of states and screening of each other are left out, as are excitons, and an alloy is one ordered cell. All is in VASP, without spin polarisation.", "check_against_measurements": {"summary": "No barrier for electrons was scored against a measurement in this family. Five between dichalcogenides of Mo, W or Pt were missed by 0.07 eV on average (Baranowski 2017, Li 2021, Catanzaro 2023, Zhao 2024, Zhang 2025). The one that was found for another sheet, from MoS₂ into BN, is converted from two measurements for holes that disagree (Xing 2020, Huberich 2026), and the calculation is 1.3 eV under their mean. The barrier for holes failed its check, mostly through doubtful measurements that it missed by up to 2.8 eV, as from WSe₂ into SnS₂ (Zribi 2019). It was 0.4 to 0.5 eV too small into BN from three dichalcogenides (Ulstrup 2019, Sushko 2020, Magorrian 2022), and 0.4 too large from MoSe₂ into PbI₂ (Xiao 2020). From WS₂ into GaS it is 0.97 eV, against 0.58 for stoichiometric GaS and 0.92 for a sulphur-poor film (Lu 2021). The least change below is a guess from those misses. No binding energy was checked.", "properties": {"barrier for electrons": {"bar": "unchecked", "least_change_taken_as_resolved": "0.6 eV"}}, "failed": {"barrier for holes": "an error in a change of 1.12 eV, against a bar of 0.35 and 1.07 for predicting no change, mostly through three doubtful measurements among nine"}}, "caution": "Some of these results are doubtful; see the notes after them.", "first": {"name": "BiI3", "formula": "BiI3", "structure_type": "a honeycomb of octahedra, like BiI₃", "edges_against_the_facing_vacuum_eV": {"r2SCAN": {"valence": -6.757, "conduction": -3.831}, "HSE06": {"valence": -7.041, "conduction": -3.775}, "HSE06_with_spin_orbit_shift": {"valence": -6.792, "conduction": -4.628}}, "edges_in_this_cell's_zone": ["0.28 Å⁻¹ from Γ", "Γ"], "gap_eV": 2.164, "least_direct_gap_eV": 2.33, "vacuum_rise_from_far_to_facing_side_eV": -0.0, "before_relaxing": {"symbols": ["I", "I", "I", "Bi", "I", "I", "Bi", "I"], "cell": [[7.455266, 0.0, 0.0], [-3.727633, 6.45645, 0.0], [0.0, 0.0, 17.396724]], "positions": [[1.242544, 2.15215, 7.0], [2.485089, 0.0, 10.396724], [4.970178, -0.0, 7.0], [0.0, 4.3043, 8.698362], [2.485089, 4.3043, 10.396724], [-2.485089, 4.3043, 7.0], [3.727633, 2.15215, 8.698362], [-1.242544, 2.15215, 10.396724]]}, "relaxed": {"symbols": ["I", "I", "I", "Bi", "I", "I", "Bi", "I"], "cell": [[7.569155, 0.0, 0.0], [-3.784578, 6.555081, 0.0], [0.0, 0.0, 17.616638]], "positions": [[1.27976, 2.216609, 7.0], [2.559519, 0.0, 10.616638], [5.009636, 0.0, 7.0], [0.0, 4.370054, 8.808319], [2.504818, 4.338472, 10.616638], [-2.504818, 4.338472, 7.0], [3.784578, 2.185027, 8.808319], [-1.27976, 2.216609, 10.616638]]}}, "second": {"name": "MoS2", "formula": "MoS2", "structure_type": "trigonal prisms, like MoS₂", "edges_against_the_facing_vacuum_eV": {"r2SCAN": {"valence": -6.111, "conduction": -4.344}, "HSE06": {"valence": -6.361, "conduction": -4.207}, "HSE06_with_spin_orbit_shift": {"valence": -6.286, "conduction": -4.212}}, "edges_in_this_cell's_zone": ["K", "K"], "gap_eV": 2.074, "least_direct_gap_eV": 2.074, "vacuum_rise_from_far_to_facing_side_eV": 0.0, "before_relaxing": {"symbols": ["S", "Mo", "S"], "cell": [[3.1571, 0.0, 0.0], [-1.57855, 2.734129, 0.0], [0.0, 0.0, 17.153204]], "positions": [[-0.0, 1.822753, 7.0], [0.0, 0.0, 8.576602], [-0.0, 1.822753, 10.153204]]}, "relaxed": {"symbols": ["S", "Mo", "S"], "cell": [[3.174149, 0.0, 0.0], [-1.587075, 2.748894, 0.0], [0.0, 0.0, 17.111484]], "positions": [[-0.0, 1.832596, 7.0], [-0.0, 0.0, 8.555742], [-0.0, 1.832596, 10.111484]]}}, "alignment": "type II, with electrons in BiI₃ and holes in MoS₂, 1.58 eV apart", "barriers_from_first_into_second_eV": {"electron": 0.491, "hole": -0.581}, "stack": {"principal_strains": [[-0.0156, -0.0156], [0.0164, 0.0164]], "spacing_A": 3.55, "rigid_binding_meV_per_A2": 12.44, "rise_of_second_sheet_by_the_dipole_eV": 0.075, "before_relaxing": {"symbols": ["I", "I", "I", "Bi", "I", "I", "Bi", "I", "I", "I", "I", "Bi", "I", "I", "Bi", "I", "I", "I", "I", "Bi", "I", "I", "Bi", "I", "S", "Mo", "S", "S", "Mo", "S", "S", "Mo", "S", "S", "Mo", "S", "S", "Mo", "S", "S", "Mo", "S", "S", "Mo", "S", "S", "Mo", "S", "S", "Mo", "S", "S", "Mo", "S", "S", "Mo", "S", "S", "Mo", "S", "S", "Mo", "S", "S", "Mo", "S", "S", "Mo", "S", "S", "Mo", "S"], "cell": [[12.905037, 0.0, 0.0], [-6.452518, 11.176088, 0.0], [0.0, 0.0, 24.265122]], "positions": [[2.181928, 6.190989, 7.0], [0.0, 4.931254, 10.616638], [0.0, 2.519472, 7.0], [4.301679, 7.450725, 8.808319], [4.270591, 4.985098, 10.616638], [4.270591, 9.916352, 7.0], [2.15084, 3.725362, 8.808319], [2.181928, 8.710462, 10.616638], [-4.270591, 9.916352, 7.0], [6.452519, 8.656616, 10.616638], [6.452519, 6.244835, 7.0], [4.301679, -0.0, 8.808319], [-2.181927, 8.710461, 10.616638], [4.270591, 2.465626, 7.0], [-4.301679, 7.450725, 8.808319], [2.181927, 1.259736, 10.616638], [8.634446, 2.465626, 7.0], [6.452518, 1.205891, 10.616638], [0.0, 9.970197, 7.0], [-2.150839, 3.725362, 8.808319], [10.72311, 1.259736, 10.616638], [-2.181927, 6.190989, 7.0], [8.603358, -1e-06, 8.808319], [8.634446, 4.985099, 10.616638], [-2.916259, 7.620725, 17.265122], [-4.529389, 8.552066, 15.70938], [-2.916259, 7.620725, 14.153638], [0.31, 7.620725, 17.265122], [-1.303129, 8.552066, 15.70938], [0.31, 7.620725, 14.153638], [3.536259, 7.620725, 17.265122], [1.92313, 8.552066, 15.70938], [3.536259, 7.620725, 14.153638], [6.762519, 7.620725, 17.265122], [5.149389, 8.552066, 15.70938], [6.762519, 7.620725, 14.153638], [-1.30313, 4.826703, 17.265122], [-2.916259, 5.758044, 15.70938], [-1.30313, 4.826703, 14.153638], [1.92313, 4.826703, 17.265122], [0.31, 5.758044, 15.70938], [1.92313, 4.826703, 14.153638], [5.149389, 4.826703, 17.265122], [3.536259, 5.758044, 15.70938], [5.149389, 4.826703, 14.153638], [8.375648, 4.826703, 17.265122], [6.762519, 5.758044, 15.70938], [8.375648, 4.826703, 14.153638], [0.31, 2.032681, 17.265122], [-1.30313, 2.964022, 15.70938], [0.31, 2.032681, 14.153638], [3.536259, 2.032681, 17.265122], [1.92313, 2.964022, 15.70938], [3.536259, 2.032681, 14.153638], [6.762518, 2.032681, 17.265122], [5.149389, 2.964022, 15.70938], [6.762518, 2.032681, 14.153638], [9.988778, 2.032681, 17.265122], [8.375648, 2.964022, 15.70938], [9.988778, 2.032681, 14.153638], [-4.529389, 10.414747, 17.265122], [0.31, 0.17, 15.70938], [-4.529389, 10.414747, 14.153638], [-1.303129, 10.414747, 17.265122], [3.536259, 0.17, 15.70938], [-1.303129, 10.414747, 14.153638], [1.92313, 10.414747, 17.265122], [6.762518, 0.17, 15.70938], [1.92313, 10.414747, 14.153638], [5.149389, 10.414747, 17.265122], [9.988778, 0.17, 15.70938], [5.149389, 10.414747, 14.153638]]}, "relaxed": {"symbols": ["I", "I", "I", "Bi", "I", "I", "Bi", "I", "I", "I", "I", "Bi", "I", "I", "Bi", "I", "I", "I", "I", "Bi", "I", "I", "Bi", "I", "S", "Mo", "S", "S", "Mo", "S", "S", "Mo", "S", "S", "Mo", "S", "S", "Mo", "S", "S", "Mo", "S", "S", "Mo", "S", "S", "Mo", "S", "S", "Mo", "S", "S", "Mo", "S", "S", "Mo", "S", "S", "Mo", "S", "S", "Mo", "S", "S", "Mo", "S", "S", "Mo", "S", "S", "Mo", "S"], "cell": [[12.905037, 0.0, 0.0], [-6.452518, 11.176088, 0.0], [0.0, 0.0, 24.312387]], "positions": [[2.163632, 6.201756, 7.001325], [0.005669, 4.9526, 10.678364], [-0.000543, 2.497398, 7.00001], [4.299268, 7.452514, 8.835858], [4.281914, 4.975424, 10.6741], [4.288923, 9.92682, 7.000645], [2.150097, 3.725602, 8.836925], [2.162596, 8.699015, 10.680075], [-4.289886, 9.92676, 7.0], [6.449426, 8.687293, 10.668357], [6.452885, 6.224095, 7.00232], [4.301612, -0.000925, 8.836928], [-2.160633, 8.704432, 10.67852], [4.289329, 2.476315, 7.001284], [8.603866, 7.45358, 8.833523], [2.15819, 1.245918, 10.678268], [8.616773, 2.476128, 7.002343], [6.449773, 1.220339, 10.673946], [0.000272, 9.948756, 7.001284], [10.757073, 3.724264, 8.833428], [10.748273, 1.241493, 10.667983], [-2.163337, 6.201599, 7.001705], [2.151267, 11.172822, 8.835607], [8.620164, 4.976887, 10.662633], [-2.91472, 7.623385, 17.304988], [-4.529648, 8.551517, 15.763987], [-2.919706, 7.614723, 14.22523], [0.309225, 7.62035, 17.295622], [-1.303721, 8.551995, 15.757495], [0.307672, 7.618685, 14.213164], [3.534757, 7.622156, 17.300293], [1.922864, 8.552351, 15.755821], [3.5401, 7.617837, 14.218958], [6.760771, 7.623304, 17.305965], [5.149767, 8.551569, 15.760442], [6.764734, 7.612376, 14.231256], [-1.301034, 4.827306, 17.303604], [-2.916814, 5.758346, 15.770561], [-1.311973, 4.827694, 14.224852], [1.923982, 4.827152, 17.296729], [0.30977, 5.757193, 15.757158], [1.92679, 4.826349, 14.215634], [5.145073, 4.827852, 17.30863], [3.536871, 5.758263, 15.7618], [5.157251, 4.825565, 14.234365], [8.378125, 4.827621, 17.312387], [6.762647, 5.757384, 15.776086], [8.372118, 4.823911, 14.242517], [0.311172, 2.032553, 17.300518], [-1.304107, 2.964541, 15.764188], [0.307676, 2.033817, 14.217916], [3.532516, 2.029957, 17.301574], [1.923511, 2.964131, 15.758151], [3.542037, 2.035946, 14.222992], [6.761244, 2.029795, 17.310025], [5.149713, 2.964037, 15.770791], [6.76604, 2.039285, 14.23335], [9.990304, 2.029089, 17.306119], [8.375308, 2.963863, 15.776251], [9.983261, 2.038325, 14.231462], [-4.530004, 10.416465, 17.298898], [0.310349, 0.1706, 15.757465], [-4.530024, 10.413029, 14.216607], [-1.302043, 10.414666, 17.296806], [3.536676, 0.16991, 15.757651], [-1.30141, 10.417056, 14.215814], [1.922716, 10.413525, 17.298894], [6.762702, 0.170969, 15.76176], [1.921414, 10.420464, 14.217818], [5.15152, 10.415537, 17.29662], [9.988624, 0.170164, 15.760177], [5.149902, 10.414936, 14.215042]]}}, "notes_on_the_results": {"warnings": ["One barrier is too near zero for this method to settle the type of alignment."]}, "run_times": ["r²SCAN+rVV10 relaxation of a free sheet in VASP, on 5×5 k-points (8 atoms): 1,596 s on 16 vCPUs (Intel Xeon).", "r²SCAN and HSE06 bands of a free sheet in VASP, on 6×6 k-points (8 atoms): 216 s on 60 vCPUs (AMD EPYC).", "r²SCAN bands of a free sheet with spin–orbit coupling in VASP, on 6×6 k-points (8 atoms): 369 s on 60 vCPUs (Intel Xeon).", "r²SCAN+rVV10 relaxation of a free sheet in VASP, on 10×10 k-points (3 atoms): 214 s on 16 vCPUs (AMD EPYC).", "r²SCAN and HSE06 bands of a free sheet in VASP, on 18×18 k-points (3 atoms): 207 s on 16 vCPUs (AMD EPYC).", "r²SCAN bands of a free sheet with spin–orbit coupling in VASP, on 36×36 k-points (3 atoms): 238 s on 16 vCPUs (AMD EPYC).", "r²SCAN+rVV10 search for the stack's spacing in VASP, on 2×2 k-points (72 atoms): 5,922 s on 60 vCPUs (AMD EPYC).", "r²SCAN+rVV10 relaxation of the stack in VASP, on 2×2 k-points (72 atoms): 8,061 s on 60 vCPUs (AMD EPYC).", "r²SCAN+rVV10 energy and dipole of the stack in VASP, on 2×2 k-points (72 atoms): 1,626 s on 60 vCPUs (AMD EPYC).", "r²SCAN+rVV10 energy and dipole of the stack's lower sheet in VASP, on 2×2 k-points (24 atoms): 1,069 s on 60 vCPUs (AMD EPYC).", "r²SCAN+rVV10 energy and dipole of the stack's upper sheet in VASP, on 2×2 k-points (48 atoms): 645 s on 60 vCPUs (AMD EPYC)."]}